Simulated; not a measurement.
{"formula": "Na3Fe2Se4", "space_group": "Pnma", "property": "Bader charges", "method": {"name": "r²SCAN, with Bader's analysis of the density", "program": "our DFT code", "known_error": "In our tests on over 100 crystals, our DFT code's and VASP's mean charges of an element differed by 0.01 e in the median, and by about 0.3 e at most, in perchlorates, where our DFT code's match a calculation with all the electrons."}, "notes": ["Sites are numbered by element in the order of the structure's list, and are given only where an element's atoms differ by 0.05 e or more.", "A Bader charge is not an oxidation state: in a salt it's usually smaller, and in an alloy it also counts how the atoms share the space.", "Our own script averages the atoms' charges, and gives any maximum of the density on a bond between two like atoms of a non-metal or metalloid to those atoms.", "The remaining notes are on the crystal's structure and ground state.", "r²SCAN can choose the wrong magnetic order, or give one to a crystal that really has none."], "caution": "The crystal's structure or ground state is in some doubt; see the notes after the results.", "values": {"mean_charges_e": {"Na": 0.86, "Fe": 0.95, "Se": -1.12}, "charges_of_unlike_sites_e": {"Se1": -1.12, "Se2": -1.08, "Se3": -1.14}, "mean_basin_volumes_Å3": {"Na": 10.1, "Fe": 13.2, "Se": 38.7}}, "structure": {"cell": {"a": 6.939, "b": 10.908, "c": 11.189}, "sites": [["Na", "4c", 0.073, 0.25, 0.2402], ["Na", "8d", 0.037, 0.0851, 0.8547], ["Fe", "8d", 0.0437, 0.1188, 0.5298], ["Se", "4c", 0.3029, 0.25, 0.462], ["Se", "4c", 0.3685, 0.25, 0.8363], ["Se", "8d", 0.1731, 0.5572, 0.6319]], "relaxed_in": "r²SCAN", "starting_structure": "a measured one from the Crystallography Open Database"}, "ground_state": {"method": "r²SCAN", "program": "our DFT code", "energy_above_hull_meV_per_atom": 0, "magnetic_order": "antiferromagnetic"}, "notes_on_the_results": {"notes": ["The remaining notes are on the crystal's structure and ground state.", "Against the structure on which the magnetic orders were first compared, the lowest one's relaxation strains the crystal by up to 1.5% and shifts atoms by up to 0.15 Å.", "Without a U, the gap in r²SCAN of a compound with moments on an open d shell can be several times too narrow."]}, "run_times": {"this_property": ["Our DFT code, r²SCAN single point with Bader charges (36 atoms, 54 k-points, spin-polarised): 67 s on 16 vCPUs (AMD EPYC)."]}}